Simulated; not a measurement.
{"title": "GeH₄(g) + NH₂* → NH(GeH₃)* + H₂(g), at a surface Ga atom on otherwise H-covered GaN(0001)", "sort": "exchange with a surface group", "process": "epitaxy on GaN from the vapour, or its doping, pretreatment or contamination", "equation": "GeH₄(g) + NH₂* → NH(GeH₃)* + H₂(g)", "surface": "H-covered GaN(0001): the face that ends in Ga. Three top atoms in four bear H, except at the reacting site. The site is two neighbouring top atoms (Ga and Ga), of which the first bears NH₂ and the second H. The step takes place at the first of those two atoms. In the equation, * marks a group on the surface.", "molecules": ["germane"], "series": [{"series": "exchange with a surface group, as the reaction changes (crystal: GaN; face: (0001); cover of the other sites: H; other atom's group: H; at a surface Ga atom, with one top atom in four uncovered)", "what_changes": "the reaction", "here": "GeH₄(g) + NH₂* → NH(GeH₃)* + H₂(g)"}, {"series": "exchange with a surface group, as the crystal changes (reaction: GeH₄(g) + NH₂* → NH(GeH₃)* + H₂(g); face: (0001); cover of the other sites: H; other atom's group: H)", "what_changes": "the crystal", "here": "GaN, at a surface Ga atom, with one top atom in four uncovered"}], "method": {"slab": "The slab has 8 atomic layers, and was built at the bulk's r²SCAN+rVV10 lattice constants. Its lowest two layers are held, as is the underside's ending of H on three dangling bonds in four and BF₃ on the fourth. The top's reconstruction and cover were chosen, and weren't tested against others. For this record DFT relaxed all but the 45 held atoms of the slab's 128 (Ga₄₈B₃N₄₉H₁₉F₉), in a periodic cell of 11.01 by 11.01 Å at 120° (1.05 nm²) that is 27.5 Å high.", "dft": "Plane-wave PAW DFT in our DFT code, with a cutoff of 570 eV (around which the plane waves fade out), a 2×2 mesh of k-points shifted from Γ by 0.5 and 0.5 of a step, Gaussian smearing of 0.02 eV and a dipole correction. Each gas is one molecule in a box, at the same cutoff. Structures were converged on r²SCAN+rVV10's own forces, to 0.03 eV/Å unless a doubt says otherwise, by our optimiser, in which a learned potential only chooses the next point. Each energy is then a single point with a search for lower electronic states, magnetic ones included. The values in HSE06-D3(BJ), rev-vdW-DF2, RPBE and ωB97M-V are such single points on r²SCAN+rVV10's structures, and not those methods' own minima or saddles. RPBE has no dispersion term, so can put a state that dispersion binds, as it does a large adsorbed molecule, far too high.", "search": "Paths were searched with the potential PET-MAD (PET-MAD-S 1.6, learned from r²SCAN without spin), with D3(BJ) added. From 4 choices of reacting atoms it relaxed 132 poses with the bonds half made, tried to climb from 17 of them to saddles, and drove the bonds from 10 other starts, and found 4 paths, repeats included. The choices were of these sorts: the two bonds swap partners; the molecule's Ge atom gives one of its own H atoms to the leaving group, and takes the surface's. 2 of the lowest paths were then tried in DFT. The record gives one that runs downhill from the gas if there is one, and otherwise the lowest, preferring those without side reactions. Each saddle has a negative curvature in DFT, and was followed down on both sides. A lower path, or another reaction altogether, may exist. Any barrier between the gas and the path's start wasn't searched for in DFT.", "zero_point_terms": "They are harmonic, from the vibrations of 9 atoms at and around the reacting bonds, with all the others held. Each is for r²SCAN+rVV10's own states, and needn't suit a method whose value is between others.", "warnings": "The optimiser's points go through the program's interface for dynamics, which can warn of a trajectory's energy whenever the search jumps to an unrelated structure. A real change of electronic state at a given structure shows against its single point, and is then listed as a doubt."}, "known_errors": ["This sort of step hasn't been checked against measurements. Where 17 of our saddles' energies from the gas were set against experiments, mostly for small molecules on silicon and metals, r²SCAN+rVV10 was off by 0.38 eV on average (70% of their mean size), and too low in 16. On the same structures the error was 0.30 eV (55%) in rev-vdW-DF2, 0.28 eV (51%) in RPBE.", "In 94 random steps of this kind, a second search with two to four times the tries found a path more than 0.1 eV lower, or one with no barrier, in 6, where barriers averaged 1.0 eV. Six slower ones hadn't ended, and neither search can find a mechanism that wasn't among its routes.", "On our structures, mostly of non-metals, VASP's single points repeated 133 of r²SCAN+rVV10's barriers to 0.008 eV on average (1% of their mean size), and 159 reaction energies to 0.012 eV (1%). A finer k-mesh moved such values by under 0.01 eV on average (under 1%), and by 0.17 eV at most.", "Energies are electronic ones, extrapolated to no smearing, with no zero-point, thermal or entropy terms and no spin–orbit coupling. They hold for this slab and coverage, and the slab's size wasn't varied for this case."], "doubts": ["Some of these results are doubtful; see the notes after them."], "reacting_bonds": {"site_and_mechanism": "the two bonds swap partners", "bonds_to_form": ["Ge129–N126", "H130–H128"], "bonds_to_break": ["Ge129–H130", "N126–H128"]}, "outcome": "Two saddles were found on the path.", "values": [{"quantity": "barrier", "definition": "The energy of saddle 2 less that of intermediate 2. It's the path's largest rise from a minimum to a later saddle.", "eV": {"r²SCAN+rVV10": 1.35, "HSE06-D3(BJ)": 1.41, "rev-vdW-DF2": 1.26, "RPBE": 1.3, "ωB97M-V": 1.61}, "agreement": "The slab's 4 methods with dispersion span 0.35 eV, or 26% of r²SCAN+rVV10's value.", "zero_point_term_to_add_eV": {"r²SCAN+rVV10": -0.16}}, {"quantity": "saddle's energy from the gas", "definition": "The energy of saddle 2 less that of the reactants apart. It's negative where the saddle lies below the gas's level.", "eV": {"r²SCAN+rVV10": -0.02, "HSE06-D3(BJ)": -0.05, "rev-vdW-DF2": 0.09, "RPBE": 0.79, "ωB97M-V": 0.17}, "agreement": "The slab's 4 methods with dispersion disagree on the sign, and span 0.22 eV.", "zero_point_term_to_add_eV": {"r²SCAN+rVV10": -0.09}}, {"quantity": "reverse barrier", "definition": "The energy of saddle 1 less that of intermediate 2. It's the largest such rise on the way back from the path's end.", "eV": {"r²SCAN+rVV10": 1.17, "HSE06-D3(BJ)": 1.18, "rev-vdW-DF2": 1.07, "RPBE": 0.9, "ωB97M-V": 1.33}, "agreement": "The slab's 4 methods with dispersion span 0.26 eV, or 22% of r²SCAN+rVV10's value.", "zero_point_term_to_add_eV": {"r²SCAN+rVV10": -0.05}}, {"quantity": "adsorption energy", "definition": "The energy of the adsorbed complex less that of the reactants apart. It's negative where the gas binds, before it reacts. Only places near the reacting sites were searched.", "eV": {"r²SCAN+rVV10": -0.62, "HSE06-D3(BJ)": -0.71, "rev-vdW-DF2": -0.52, "RPBE": 0.02, "ωB97M-V": -0.63}, "agreement": "The slab's 4 methods with dispersion agree on the sign, and span 0.19 eV, or 31% of r²SCAN+rVV10's value.", "zero_point_term_to_add_eV": {"r²SCAN+rVV10": 0.04}}, {"quantity": "reaction energy", "definition": "The energy of the products apart less that of the reactants apart. It's negative where the step releases energy. The surface after was relaxed from this path's end, and may not be in its lowest form.", "eV": {"r²SCAN+rVV10": -0.05, "HSE06-D3(BJ)": -0.09, "rev-vdW-DF2": 0.02, "RPBE": 0.43, "ωB97M-V": -0.01}, "agreement": "The slab's 4 methods with dispersion lie on both sides of zero, and span 0.11 eV. RPBE, without dispersion, has the opposite sign to r²SCAN+rVV10.", "zero_point_term_to_add_eV": {"r²SCAN+rVV10": -0.2}}, {"quantity": "reaction energy before anything leaves", "definition": "The energy of the path's end less that of the reactants apart.", "eV": {"r²SCAN+rVV10": -0.29, "HSE06-D3(BJ)": -0.34, "rev-vdW-DF2": -0.16, "RPBE": 0.47, "ωB97M-V": -0.27}, "agreement": "The slab's 4 methods with dispersion agree on the sign, and span 0.18 eV, or 62% of r²SCAN+rVV10's value. RPBE, without dispersion, has the opposite sign to r²SCAN+rVV10.", "zero_point_term_to_add_eV": {"r²SCAN+rVV10": -0.11}}, {"quantity": "desorption energy of what leaves", "definition": "The energy of the products apart less that of the path's end. It includes the surface's relaxation afterwards, and no barrier to it was searched for.", "eV": {"r²SCAN+rVV10": 0.24, "HSE06-D3(BJ)": 0.26, "rev-vdW-DF2": 0.18, "RPBE": -0.04, "ωB97M-V": 0.27}, "agreement": "The slab's 4 methods with dispersion agree on the sign, and span 0.09 eV, or 38% of r²SCAN+rVV10's value. RPBE, without dispersion, has the opposite sign to r²SCAN+rVV10.", "zero_point_term_to_add_eV": {"r²SCAN+rVV10": -0.09}}], "rate_constants": {"about": "log₁₀ of rates in s⁻¹ over one saddle at one site, by harmonic transition-state theory. Each takes its method's energies, and r²SCAN+rVV10's quantum vibrations of the atoms that the zero-point terms cover, with those under 50 cm⁻¹ raised to that. The spread is that of the methods with dispersion. It isn't the whole error, since tunnelling, other paths, anharmonic motion and the other atoms' entropy are left out. None is given where a barrier is too low for the theory, or from a molecule that the method binds by under 3kT. They haven't been checked against measurements, and aren't rates of growth or etching.", "tables": [{"of": "From the gas over saddle 2. It's for a free site and an ideal gas at 1 Torr, and holds while adsorbed molecules mostly desorb again. None is given where they would mostly fill the site.", "rates": [{"celsius": 700, "log10_per_second": {"r²SCAN+rVV10": 2.7, "HSE06-D3(BJ)": 2.9, "rev-vdW-DF2": 2.1, "RPBE": -1.5, "ωB97M-V": 1.7}, "spread_in_decades": 1.2}, {"celsius": 900, "log10_per_second": {"r²SCAN+rVV10": 2.7, "HSE06-D3(BJ)": 2.9, "rev-vdW-DF2": 2.3, "RPBE": -0.8, "ωB97M-V": 1.9}, "spread_in_decades": 1.0}, {"celsius": 1100, "log10_per_second": {"r²SCAN+rVV10": 2.8, "HSE06-D3(BJ)": 2.9, "rev-vdW-DF2": 2.4, "RPBE": -0.2, "ωB97M-V": 2.1}, "spread_in_decades": 0.8}]}, {"of": "From intermediate 2 over saddle 2.", "rates": [{"celsius": 700, "log10_per_second": {"r²SCAN+rVV10": 6.3, "HSE06-D3(BJ)": 6.0, "rev-vdW-DF2": 6.8, "RPBE": 6.6, "ωB97M-V": 5.0}, "spread_in_decades": 1.8}, {"celsius": 900, "log10_per_second": {"r²SCAN+rVV10": 7.4, "HSE06-D3(BJ)": 7.2, "rev-vdW-DF2": 7.8, "RPBE": 7.7, "ωB97M-V": 6.3}, "spread_in_decades": 1.5}, {"celsius": 1100, "log10_per_second": {"r²SCAN+rVV10": 8.2, "HSE06-D3(BJ)": 8.0, "rev-vdW-DF2": 8.5, "RPBE": 8.4, "ωB97M-V": 7.3}, "spread_in_decades": 1.2}]}, {"of": "Backwards from intermediate 2 over saddle 1. The molecule can desorb instead, so this doesn't rank gases by how readily they react.", "rates": [{"celsius": 700, "log10_per_second": {"r²SCAN+rVV10": 7.1, "HSE06-D3(BJ)": 7.0, "rev-vdW-DF2": 7.6, "RPBE": 8.5, "ωB97M-V": 6.3}, "spread_in_decades": 1.3}, {"celsius": 900, "log10_per_second": {"r²SCAN+rVV10": 8.1, "HSE06-D3(BJ)": 8.1, "rev-vdW-DF2": 8.5, "RPBE": 9.3, "ωB97M-V": 7.4}, "spread_in_decades": 1.1}, {"celsius": 1100, "log10_per_second": {"r²SCAN+rVV10": 8.8, "HSE06-D3(BJ)": 8.8, "rev-vdW-DF2": 9.2, "RPBE": 9.8, "ωB97M-V": 8.3}, "spread_in_decades": 0.9}]}]}, "notes": ["Where two minima follow each other on the path, the saddle between them wasn't located. They can differ in conformation or in bonding."], "states": {"about": "All of these are r²SCAN+rVV10's, unless a key names another method. An atom's number is its place in the cell, and a bonded neighbour is any atom within about 1.3 times the sum of the covalent radii, which at a saddle can be a mere contact. Energies count from the surface before the step, with any arriving gas far away. An imaginary wavenumber is from DFT's curvature along a direction that the optimiser's model gave, so its size is a lower limit. Stiff vibrations are the harmonic ones above 1300 cm⁻¹, of the atoms around the reacting bonds alone. A slab's gap and edges are those of the whole thin slab at its k-points, surface states and underside included, so they aren't the material's own. Those points omit Γ, so they can overstate even the slab's gap, and serve only to compare states. Where a molecule has no bound empty level, its LUMO is a state of its box. The dipole is the whole cell's, and is positive where its positive end is on top.", "in_order": [{"state": "the surface before the step", "is": "a minimum", "lengths_Å": {"N126–H128": 1.02}, "stiff_vibrations_per_cm": [1543, 3430, 3526], "bonded_neighbours_Å": {"N126": "H128 1.02, H127 1.02, Ga6 2.08, Ga1 2.09", "H128": "N126 1.02"}, "bader_charges_e": {"N126": -1.3, "H128": 0.4}, "gap_eV": {"r²SCAN+rVV10": 3.23, "HSE06-D3(BJ)": 4.12}, "band_edges_from_the_vacuum_eV": {"r²SCAN+rVV10": {"highest_filled": -6.6, "lowest_empty": -3.37}, "HSE06-D3(BJ)": {"highest_filled": -7.12, "lowest_empty": -3.0}}, "dipole_e_Å": 0.96}, {"state": "the arriving gas", "is": "a molecule of GeH₄", "lengths_Å": {"Ge129–H130": 1.52}, "stiff_vibrations_per_cm": [2165, 2175, 2175, 2176], "bonded_neighbours_Å": {"Ge129": "H130 1.52, H132 1.52, H133 1.52, H131 1.52", "H130": "Ge129 1.52"}, "bader_charges_e": {"Ge129": 1.32, "H130": -0.33}, "homo_lumo_gap_eV": {"r²SCAN+rVV10": 8.5, "HSE06-D3(BJ)": 8.66}}, {"state": "the adsorbed complex", "is": "a minimum off the path, the lowest that was found with the gas whole, which may lie at another site", "energy_eV": -0.62, "lengths_Å": {"Ge129–H130": 1.52, "H133–Ga10": 1.91, "Ge129–Ga10": 3.33}, "stiff_vibrations_per_cm": [1537, 1998, 2170, 2202, 2217, 3428, 3525], "bonded_neighbours_Å": {"Ga10": "N22 1.90, N24 1.90, N20 1.91, H133 1.91", "Ge129": "H131 1.51, H132 1.51, H130 1.52, H133 1.57", "H130": "Ge129 1.52", "H133": "Ge129 1.57, Ga10 1.91"}, "bader_charges_e": {"Ga10": 1.59, "Ge129": 1.36, "H130": -0.31, "H133": -0.41, "sum over the atoms from the gas": 0.07}, "gap_eV": {"r²SCAN+rVV10": 3.25, "HSE06-D3(BJ)": 4.14}, "dipole_e_Å": 1.32, "other_bonds_since_the_reactants": "Ga10–H133 formed"}, {"state": "the path's start", "is": "a minimum", "energy_eV": -0.44, "lengths_Å": {"Ge129–N126": 3.18, "H130–H128": 3.52, "Ge129–H130": 1.58, "N126–H128": 1.01}, "other_bonds_since_the_reactants": "Ga10–H130 formed, and Ga1–N126 parted"}, {"state": "saddle 1", "is": "a saddle", "energy_eV": -0.19, "lengths_Å": {"Ge129–N126": 2.31, "H130–H128": 3.31, "Ge129–H130": 1.74, "N126–H128": 1.02}, "angles_deg": {"H130–Ge129–N126": 79, "H128–N126–Ge129": 99, "Ge129–H130–H128": 54, "N126–H128–H130": 40}, "imaginary_wavenumber_per_cm": 183, "stiff_vibrations_per_cm": [1551, 1740, 2039, 2108, 2179, 3429, 3517], "bonded_neighbours_Å": {"N126": "H128 1.02, H127 1.02, Ga6 1.94, Ge129 2.31", "H128": "N126 1.02", "Ge129": "H133 1.52, H131 1.53, H132 1.55, H130 1.74, N126 2.31", "H130": "Ga10 1.68, Ge129 1.74"}, "bader_charges_e": {"N126": -1.27, "H128": 0.38, "Ge129": 1.48, "H130": -0.43}, "gap_eV": {"r²SCAN+rVV10": 3.26, "HSE06-D3(BJ)": 4.15}, "dipole_e_Å": 1.01, "other_bonds_since_the_reactants": "Ga10–H130 formed, and Ga1–N126 parted"}, {"state": "intermediate 1", "is": "a minimum", "energy_eV": -1.03, "lengths_Å": {"Ge129–N126": 1.93, "H130–H128": 4.11, "Ge129–H130": 2.85, "N126–H128": 1.02}, "other_bonds_since_the_reactants": "Ga10–H130 formed, and Ga1–N126 parted"}, {"state": "intermediate 2", "is": "a minimum", "energy_eV": -1.37, "lengths_Å": {"Ge129–N126": 1.91, "H130–H128": 2.73, "Ge129–H130": 4.93, "N126–H128": 1.02}, "stiff_vibrations_per_cm": [1550, 1908, 2007, 2206, 2229, 3372, 3441], "bonded_neighbours_Å": {"N126": "H128 1.02, H127 1.02, Ge129 1.91, Ga6 2.05", "H128": "N126 1.02", "Ge129": "H133 1.51, H132 1.51, H131 1.55, N126 1.91", "H130": "Ga10 1.56"}, "bader_charges_e": {"N126": -1.33, "H128": 0.43, "Ge129": 1.56, "H130": -0.41}, "gap_eV": {"r²SCAN+rVV10": 3.19, "HSE06-D3(BJ)": 4.07}, "dipole_e_Å": 1.35, "other_bonds_since_the_reactants": "Ga10–H130 formed, and Ga1–N126 parted"}, {"state": "saddle 2", "is": "a saddle", "energy_eV": -0.02, "lengths_Å": {"Ge129–N126": 1.85, "H130–H128": 0.88, "Ge129–H130": 4.14, "N126–H128": 1.6}, "angles_deg": {"H130–Ge129–N126": 19, "H128–N126–Ge129": 142, "Ge129–H130–H128": 6, "N126–H128–H130": 166}, "imaginary_wavenumber_per_cm": 456, "stiff_vibrations_per_cm": [1678, 2165, 2213, 2332, 3393], "bonded_neighbours_Å": {"N126": "H127 1.02, Ge129 1.85, Ga6 1.93", "H128": "H130 0.88", "Ge129": "H133 1.51, H132 1.52, H131 1.61, N126 1.85", "H130": "H128 0.88, Ga10 1.88"}, "bader_charges_e": {"N126": -1.39, "H128": 0.29, "Ge129": 1.57, "H130": -0.3}, "gap_eV": {"r²SCAN+rVV10": 3.17, "HSE06-D3(BJ)": 4.06}, "dipole_e_Å": 1.08, "other_bonds_since_the_reactants": "Ga10–H130 formed, and Ga1–N126 parted"}, {"state": "the path's end", "is": "a minimum", "energy_eV": -0.29, "lengths_Å": {"Ge129–N126": 1.81, "H130–H128": 0.76, "Ge129–H130": 5.3, "N126–H128": 2.94}, "stiff_vibrations_per_cm": [1648, 2160, 2200, 3453, 4197], "bonded_neighbours_Å": {"N126": "H127 1.02, Ge129 1.81, Ga6 1.90", "H128": "H130 0.76", "Ge129": "H133 1.51, H132 1.52, H131 1.66, N126 1.81", "H130": "H128 0.76"}, "bader_charges_e": {"N126": -1.44, "H128": 0.02, "Ge129": 1.59, "H130": 0.0}, "gap_eV": {"r²SCAN+rVV10": 3.28, "HSE06-D3(BJ)": 4.17}, "dipole_e_Å": 1.07, "other_bonds_since_the_reactants": "Ga1–H131 formed, and Ga1–N126 parted"}, {"state": "the surface after the step", "is": "a minimum", "lengths_Å": {"Ge129–N126": 1.81}, "stiff_vibrations_per_cm": [1652, 2161, 2200, 3466], "bonded_neighbours_Å": {"N126": "H127 1.02, Ge129 1.81, Ga6 1.90", "Ge129": "H133 1.51, H132 1.52, H131 1.66, N126 1.81"}, "bader_charges_e": {"N126": -1.44, "Ge129": 1.59}, "gap_eV": {"r²SCAN+rVV10": 3.24, "HSE06-D3(BJ)": 4.15}, "band_edges_from_the_vacuum_eV": {"r²SCAN+rVV10": {"highest_filled": -6.53, "lowest_empty": -3.29}, "HSE06-D3(BJ)": {"highest_filled": -7.06, "lowest_empty": -2.91}}, "dipole_e_Å": 0.99, "other_bonds_since_the_reactants": "Ga1–H131 formed, and Ga1–N126 parted"}, {"state": "the leaving gas", "is": "a molecule of H₂", "lengths_Å": {"H130–H128": 0.74}, "stiff_vibrations_per_cm": [4433], "bonded_neighbours_Å": {"H128": "H130 0.74", "H130": "H128 0.74"}, "bader_charges_e": {"H128": 0.0, "H130": 0.0}, "homo_lumo_gap_eV": {"r²SCAN+rVV10": 10.91, "HSE06-D3(BJ)": 11.49}}]}, "structures": {"about": "Positions in Å of the reacting groups and the atoms that hold them, with the vacuum along +z. The slab is periodic in its plane, so two bonded atoms may be printed a cell apart. The minima and saddles are r²SCAN+rVV10's.", "the path's start": "Ga1 3.67 0.00 16.04; Ga6 3.64 3.19 16.47; Ga10 3.67 6.35 16.21; N126 3.61 3.38 18.33; H127 2.81 2.93 18.77; H128 4.45 3.06 18.80; Ge129 3.64 6.29 19.60; H130 3.69 6.40 18.03; H131 4.89 5.53 20.00; H132 3.68 7.75 20.02; H133 2.33 5.62 19.93", "saddle 1": "Ga1 3.66 -0.01 16.03; Ga6 3.65 3.22 16.41; Ga10 3.67 6.33 16.31; N126 3.66 3.44 18.33; H127 2.79 3.07 18.72; H128 4.41 2.89 18.75; Ge129 3.88 5.38 19.57; H130 3.69 6.03 17.96; H131 4.94 4.53 20.25; H132 4.32 6.83 19.89; H133 2.46 5.19 20.07", "saddle 2": "Ga1 3.66 0.02 16.19; Ga6 3.68 3.19 16.35; Ga10 3.65 6.32 16.27; N126 3.86 3.37 18.27; H127 4.85 3.56 18.41; H128 3.53 4.94 18.24; Ge129 3.54 1.83 19.24; H130 3.51 5.81 18.08; H131 3.51 0.61 18.18; H132 4.72 1.53 20.15; H133 2.20 1.83 19.94", "the path's end": "Ga1 3.67 0.01 16.25; Ga6 3.66 3.16 16.43; Ga10 3.66 6.36 16.10; N126 3.78 3.07 18.33; H127 4.69 3.45 18.58; H128 3.52 5.99 18.39; Ge129 3.64 1.47 19.18; H130 3.76 6.71 18.37; H131 3.68 0.26 18.05; H132 4.83 1.15 20.07; H133 2.29 1.20 19.81"}, "notes_on_the_results": {"doubts": ["As relaxed, the surface differs from the surface as it was built and described: it has gained 1 Ga–N bond.", "As the surface before the step was relaxed, Ga1–N126 formed, so it may differ from its description.", "The barrier counts from a well 0.75 eV below the whole adsorbed gas, in which a ligand has passed to the surface (Ga10–H130 formed). It isn't that of a direct exchange."]}, "run_times": ["relaxations with the learned potential PET-MAD and D3(BJ) (128 atoms): 127 s on 8 vCPUs (AMD EPYC).", "search for the step's paths with the learned potential PET-MAD and D3(BJ) (133 atoms): 3,772 s on 16 vCPUs (AMD EPYC).", "r²SCAN+rVV10 relaxation in our DFT code, with the learned potential PET-MAD choosing the steps, 6 runs (128 to 133 atoms): 81 to 548 s each on 16 vCPUs (AMD EPYC, Intel Xeon).", "r²SCAN+rVV10 single point in our DFT code, with a search for lower electronic states, 12 runs (128 to 133 atoms): 142 to 534 s each on 16 vCPUs (AMD EPYC, AMD EPYC 9755, AMD EPYC 9R45, Intel Xeon).", "r²SCAN+rVV10 relaxation of a molecule in our DFT code, with the learned potential PET-MAD choosing the steps, 2 runs (2 to 5 atoms): 14 to 16 s each on 8 vCPUs (AMD EPYC, AMD EPYC 9755).", "r²SCAN+rVV10 single point of a molecule in our DFT code, with a search for lower electronic states, 2 runs (2 to 5 atoms): 28 to 44 s each on 8 vCPUs (AMD EPYC, AMD EPYC 9755).", "r²SCAN+rVV10 search for saddles and their ends in our DFT code, with the learned potential PET-MAD choosing the steps (133 atoms): 1,497 s on 16 vCPUs (AMD EPYC).", "rev-vdW-DF2 single point of a molecule in our DFT code, with a search for lower electronic states, 2 runs (2 to 5 atoms): 17 to 20 s each on 8 vCPUs (AMD EPYC, AMD EPYC 9755).", "RPBE single point of a molecule in our DFT code, with a search for lower electronic states, 2 runs (2 to 5 atoms): 10 to 11 s each on 8 vCPUs (AMD EPYC, AMD EPYC 9755).", "HSE06-D3(BJ) single point of a molecule in our DFT code, with a search for lower electronic states, 2 runs (2 to 5 atoms): 14 to 20 s each on 8 vCPUs (AMD EPYC, AMD EPYC 9755).", "ωB97M-V single point of a molecule in our DFT code, with a search for lower electronic states, 2 runs (2 to 5 atoms): 43 to 84 s each on 8 vCPUs (AMD EPYC, AMD EPYC 9755).", "rev-vdW-DF2 single point in our DFT code, with a search for lower electronic states (128 atoms): 123 s on 16 vCPUs (AMD EPYC).", "RPBE single point in our DFT code, with a search for lower electronic states (128 atoms): 134 s on 16 vCPUs (AMD EPYC).", "HSE06-D3(BJ) single point in our DFT code, with a search for lower electronic states (128 atoms): 30 s on one H200.", "ωB97M-V single point in our DFT code, with a search for lower electronic states (128 atoms): 59 s on one H200.", "rev-vdW-DF2 single points on 6 structures in our DFT code, with a search for lower electronic states (133 atoms): 661 s on 16 vCPUs (AMD EPYC).", "RPBE single points on 6 structures in our DFT code, with a search for lower electronic states (133 atoms): 1,986 s on 16 vCPUs (Intel Xeon).", "HSE06-D3(BJ) single points on 6 structures in our DFT code, with a search for lower electronic states (133 atoms): 7,887 s on 16 vCPUs (AMD EPYC).", "a run of our DFT code that needed more memory (131 atoms): 1,805 s on 16 vCPUs (AMD EPYC).", "ωB97M-V single points on 6 structures in our DFT code, with a search for lower electronic states (133 atoms): 21,464 s on 32 vCPUs (Intel Xeon).", "r²SCAN+rVV10 force constants by finite differences in our DFT code, 7 runs (128 to 133 atoms): 488 to 2,492 s each on 16 vCPUs (AMD EPYC, Intel Xeon, Intel Xeon 6975P-C).", "r²SCAN+rVV10 force constants by finite differences in our DFT code, 2 runs (2 to 5 atoms): 53 to 72 s each on 8 vCPUs (AMD EPYC, AMD EPYC 9755)."]}